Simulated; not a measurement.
{"formula": "NaCu2TeCl8", "space_group": "P-1", "property": "effective masses", "method": {"name": "r²SCAN+rVV10 without spin–orbit coupling or phonons, as the bare bands' conductivity masses, averaged over each edge's carriers at 300 K", "program": "The DFT code and BoltzTraP2 26.3.1"}, "notes": ["A carrier's mass is the harmonic mean over directions.", "The distance to the next band is the least at one k-point, among the states within 0.1 eV of the edge.", "A density-of-states mass is that of one band with both spins which would hold as many carriers.", "The moments are held in their order, which a real crystal may have lost at 300 K. Another order, even of nearly the same energy, can halve or double a heavy mass.", "Values are capped at 50 mₑ. A heavier mass is only rough, and the interpolation's noise can make it far too light.", "Coordinates of k are in the reciprocal axes of the conventional cell.", "The remaining notes are on the crystal's structure and ground state.", "r²SCAN binds monovalent Cu in halides too weakly against divalent Cu and the metal, by 0.3 to 0.5 eV for each Cu atom in our tests against measurement. So it makes the real CuCl, CuBr and CuI unstable, and halides with less Cu too stable.", "Without a U, the gap in r²SCAN+rVV10 of a compound with moments on an open d shell can be several times too narrow.", "r²SCAN+rVV10 can choose the wrong magnetic order, or give one to a crystal that really has none."], "caution": "Some of these results are doubtful; see the notes after them.", "structure": {"cell": {"a": 6.207, "b": 6.395, "c": 7.979, "alpha": 108.67, "beta": 89.54, "gamma": 102.61}, "sites": [["Na", "1a", 0, 0, 0], ["Cu", "2i", 0.5319, 0.3478, 0.8227], ["Te", "1b", 0, 0, 0.5], ["Cl", "2i", 0.1061, 0.7364, 0.2033], ["Cl", "2i", 0.116, 0.7732, 0.6743], ["Cl", "2i", 0.3932, 0.2542, 0.5434], ["Cl", "2i", 0.4323, 0.2695, 0.0681]], "relaxed_in": "r²SCAN+rVV10", "starting_structure": "a calculated one from the Alexandria database"}, "values": {"electron_mass_mₑ": 3.3, "electron_masses_by_direction_mₑ": {"at 3° from [111]": 1.3, "at 12° from b": 8.1, "at 18° from [10−1]": "over 50"}, "electron_density_of_states_mass_mₑ": 4.0, "effective_density_of_conduction_states_at_300_K_per_cm3": 2e+20, "conduction_bottom_at": "zone-boundary point k = (0.5, −0.5, 0)", "distance_to_the_next_conduction_band_of_its_spin_eV": 1.7, "distance_to_the_conduction_bottom_of_the_other_spin_eV": 1.77, "hole_mass_mₑ": 1.5, "hole_masses_by_direction_mₑ": {"at 5° from [111]": 0.61, "at 15° from [1−1−1]": 3.7, "at 16° from [01−1]": 15}, "hole_density_of_states_mass_mₑ": 1.6, "effective_density_of_valence_states_at_300_K_per_cm3": 5.1e+19, "valence_top_at": "zone-boundary point k = (0.5, 0, −0.5)", "distance_to_the_next_valence_band_of_its_spin_eV": 0.28, "distance_to_the_valence_top_of_the_other_spin_eV": 0.37}, "ground_state": {"method": "r²SCAN+rVV10", "program": "dft", "energy_above_hull_meV_per_atom": 43, "magnetic_order": "ferromagnetic", "kind_of_order_is_decided_in_this_method": false}, "notes_on_the_results": {"notes": ["Electrons, whose edge lies at the zone-boundary point k = (0.5, −0.5, 0): 1.32 mₑ at 3° from [111], 8.09 at 12° from b and 54 at 18° from [10−1], with a harmonic mean of 3.33. Their density-of-states mass, that of one band with both spins which would hold as many carriers as all their valleys do, is 3.95 mₑ. At the edge's own wavevector, the next band of its spin lies 1.85 eV higher. Among the states within 0.1 eV of the edge, that vertical distance falls to about 1.70 eV. The other spin's edge lies about 1.77 eV higher.", "The gap of these bands, 0.22 eV, is well under HSE06's, 0.82, but HSE06 can overstate the gaps of such compounds, so either may be the nearer.", "The remaining notes are on the crystal's structure and ground state.", "The crystal's relaxation moved far from the starting structure.", "The crystal's strongest bonds, judged by their lengths, formed layers before its relaxation, and now form a three-dimensional network.", "The magnetic order is undecided, since the lowest states are too close to rank with confidence.", "The gap depends on the order: in r²SCAN+rVV10 and on the same k-points, another state, with opposed spins and no net moment, has a gap that is 0.11 eV wider."], "on_the_method": {"known_error": "We have no test on magnets or on bands as narrow as its electrons', whose masses depend strongly on the functional, and whose real carriers often hop as small polarons."}}, "run_times": {"this_property": ["r²SCAN+rVV10 single point with band energies, 6 runs (12 atoms, 144 k-points, spin-polarised): from 26 s (bands at 308 k-points) to 65 s (bands at 100 k-points) on 16 vCPUs, summing to 4.0 min.", "BoltzTraP2, band interpolation and Boltzmann transport (12 atoms, 4 bands, 633 irreducible k-points): 8 s on 4 vCPUs (AMD EPYC).", "Together these used 65 vCPU-minutes."]}}